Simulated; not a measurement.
{"formula": "CaPdAl", "space_group": "Imma", "property": "plasma frequency and Fermi velocity", "method": {"name": "r²SCAN", "program": "The DFT code and BoltzTraP2 26.3.1", "known_error": "In our tests on 28 metals, its plasma frequencies missed the measured ones by 13% in the median and were mostly too high, most of all in the magnets Fe and FeSn, at 1.7 and 2.6 times the measured."}, "notes": ["BoltzTraP2 interpolated the bands from 729 irreducible k-points. The sums over the Fermi surface are at 300 K, without spin–orbit coupling. The plasma frequency is Drude's, unscreened. All electrons are taken to have one mean free path λ, which isn't calculated. Correlations that make electrons heavier are left out."], "values": {"plasma_frequency_eV": 5.02, "rms_fermi_velocity_1e5_m_per_s": 6.78, "resistivity_times_mean_free_path_1e-16_ohm_m2": 14.0, "lowest_plasma_frequency_eV": 4.08, "highest_plasma_frequency_eV": 5.51, "resistivity_times_mean_free_path_along_best_axis_1e-16_ohm_m2": 11.8, "resistivity_times_mean_free_path_along_worst_axis_1e-16_ohm_m2": 20.8}, "structure": {"cell": {"a": 5.452, "b": 5.703, "c": 7.462}, "sites": [["Ca", "4e", 0, 0.25, 0.632], ["Pd", "4a", 0, 0, 0], ["Al", "4c", 0.25, 0.25, 0.25]], "relaxed_in": "r²SCAN", "starting_structure": "a calculated one from the Alexandria database"}, "ground_state": {"method": "r²SCAN", "program": "dft", "energy_above_hull_meV_per_atom": 36, "magnetic_order": "none"}, "notes_on_the_results": {"notes": ["The plasma frequency is 5.51 eV along a, 5.36 along c and 4.08 along b, with a root mean square of 5.02. On their own k-mesh, these sums have 0.41 states per eV and atom at the Fermi level.", "The resistivity times λ is 11.8 × 10⁻¹⁶ Ω m² along a, 12.3 along c and 20.8 along b, with a harmonic mean of 14.0.", "The remaining notes are on the crystal's structure and ground state.", "The crystal lies 36 meV per atom above another structure of this formula, one from the Materials Project in space group Pbcm."]}, "run_times": {"this_property": ["r²SCAN single point with band energies (6 atoms, 7×7×7 k-mesh, bands at 125 k-points): 25 s on 4 vCPUs (Intel Xeon).", "r²SCAN single point with band energies, 4 runs (6 atoms, 7×7×7 k-mesh): from 7 s (bands at 320 k-points) to 10 s (bands at 280 k-points) on 16 vCPUs, summing to 33 s.", "BoltzTraP2, band interpolation and Boltzmann transport, 3 runs (6 atoms, 4 bands): from 8 s (125 irreducible k-points) to 10 s (729 irreducible k-points) on 4 vCPUs (AMD EPYC), summing to 27 s.", "Together these used 12 vCPU-minutes."]}}